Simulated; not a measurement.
{"formula": "Sr2Ag2F7", "space_group": "C2/m", "property": "a calculation that gave no result", "of": {"calculation": "a fit to the energies of spin orders", "settings": {"transition": "Néel"}}, "method": {"name": "a fit to the energies of spin orders, for the crystal as relaxed in r²SCAN", "program": "The DFT code for the ground state"}, "notes": ["The remaining notes are on the crystal's structure and ground state.", "r²SCAN can choose the wrong magnetic order, or give one to a crystal that really has none."], "caution": "The crystal's structure or ground state is in some doubt; see the notes after the results.", "structure": {"cell": {"a": 7.189, "b": 11.133, "c": 5.803, "beta": 101.85}, "sites": [["Ag", "4i", 0.2517, 0, 0.372], ["Sr", "4g", 0, 0.3177, 0], ["F", "2c", 0, 0, 0.5], ["F", "4i", 0.4647, 0, 0.7518], ["F", "8j", 0.2343, 0.1836, 0.2026]], "relaxed_in": "r²SCAN", "starting_structure": "a calculated one from the Alexandria database"}, "ground_state": {"method": "r²SCAN", "program": "dft", "energy_above_hull_meV_per_atom": 161, "magnetic_order": "antiferromagnetic"}, "notes_on_the_results": {"notes": ["The calculation in r²SCAN gave no ordering temperature. The couplings were to be fitted to the energies of collinear orders. 16 runs were made, in cells of up to 22 atoms, of which 6 are left out, for moments that changed their sizes or directions. The k-meshes have 40 to 80 points. That leaves too few to fix the couplings, so there are no values. Spins that turn over or change size with their order don't follow a Heisenberg model.", "The remaining notes are on the crystal's structure and ground state.", "Where a spin is spread over several atoms, as here, the gap in r²SCAN was typically about half of HSE06's in our tests."]}, "run_times": {"this_calculation": ["r²SCAN single point, 19 runs (22 atoms, spin-polarised): from 12 s (40 k-points) to 25 s (50 k-points) on 16 vCPUs, summing to 4.9 min.", "r²SCAN single point, 2 runs (11 atoms, 80 k-points, spin-polarised): 14 to 25 s each on 4 vCPUs (AMD EPYC).", "Together these used 81 vCPU-minutes."]}}